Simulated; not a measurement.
{"formula": "BaTeF6", "space_group": "Fdd2", "property": "Seebeck coefficient against doping and temperature", "of": {"carriers": "holes"}, "method": {"name": "Boltzmann equation at a constant relaxation time, on HSE06's bands with spin–orbit coupling", "program": "The DFT code and BoltzTraP2 26.3.1", "known_error": "In our only tests with gaps over 1 eV in r²SCAN, on three oxides and TiCoSb, whose gaps reach 2.2 eV, it fell short of all 14 measured coefficients, typically by a third. Our tests had bands that were fitted to HSE06's levels at fewer k-points."}, "notes": ["Each mass is that of one parabolic band with as many holes and the same conductivity or Seebeck coefficient.", "The values without an axis are for grains of all orientations side by side.", "While one sign of carrier conducts, the coefficient depends on how the relaxation time changes with energy, and not on its length. The second set of values has scattering in proportion to the density of states, which in doped crystals missed measurements by more, nearly always falling short, and sometimes had the wrong sign.", "Doping only moves the Fermi level in the static crystal's bands, which is crude at 10²¹ per cm³. Phonon drag and polarons are left out, and whether the crystal can be so doped or so heated isn't calculated.", "The remaining notes are on the crystal's structure and ground state.", "The gap of a halide in r²SCAN is typically 25 to 35% too narrow, by our tests.", "With spin–orbit coupling a gap in r²SCAN is usually too narrow, so it needn't be nearer the real one than the gap without."], "caution": "Some of these results are doubtful; see the notes after them.", "values": {"net_doping_per_cm3": [1e+18, 1e+19, 1e+20, 1e+21], "seebeck_coefficient_microvolt_per_K": {"300 K": [752, 554, 355, 157], "600 K": [797, 599, 400, 200], "900 K": [823, 624, 426, 226]}, "seebeck_coefficient_with_scattering_by_density_of_states_microvolt_per_K": {"300 K": [710, 512, 315, 131], "600 K": [811, 613, 415, 226], "900 K": [871, 673, 475, 282]}, "seebeck_coefficient_by_axis_microvolt_per_K": {"a": {"300 K": [751, 552, 354, 154], "600 K": [789, 591, 392, 190], "900 K": [813, 615, 416, 215]}, "b": {"300 K": [768, 570, 372, 175], "600 K": [820, 621, 423, 224], "900 K": [844, 646, 447, 248]}, "c": {"300 K": [739, 540, 342, 144], "600 K": [783, 584, 386, 184], "900 K": [806, 608, 409, 208]}}, "conductivity_over_relaxation_time_1e18_per_ohm_m_s": {"300 K": [0.0025, 0.025, 0.25, 2.1], "600 K": [0.0015, 0.015, 0.14, 1.3], "900 K": [0.001, 0.01, 0.1, 0.95]}, "conductivity_over_relaxation_time_by_axis_1e18_per_ohm_m_s": {"a": {"300 K": [0.0031, 0.031, 0.3, 2.7], "600 K": [0.0017, 0.017, 0.17, 1.5], "900 K": [0.0012, 0.012, 0.12, 1.1]}, "b": {"300 K": [0.0021, 0.021, 0.21, 1.9], "600 K": [0.0014, 0.014, 0.14, 1.3], "900 K": [0.0011, 0.011, 0.11, 1.1]}, "c": {"300 K": [0.0023, 0.023, 0.22, 1.9], "600 K": [0.0012, 0.012, 0.12, 1.0], "900 K": [0.00078, 0.0078, 0.077, 0.7]}}, "fermi_level_below_the_valence_band_top_eV": {"300 K": [-0.17, -0.11, -0.05, 0.01], "600 K": [-0.4, -0.28, -0.16, -0.04], "900 K": [-0.64, -0.46, -0.28, -0.1]}, "conductivity_mass_in_electron_masses": {"300 K": [11, 11, 11, 13], "600 K": [19, 19, 20, 22], "900 K": [27, 27, 28, 30]}, "seebeck_mass_in_electron_masses": {"300 K": [7.4, 7.4, 7.3, 6.5], "600 K": [5.3, 5.3, 5.2, 4.8], "900 K": [4.3, 4.3, 4.2, 4.0]}, "highest_power_factor_over_relaxation_time_1e10_W_per_m_K2_s": {"300 K": 5.6, "600 K": 5.2, "900 K": 4.8}, "doping_at_that_power_factor_per_cm3": {"300 K": 7e+20, "600 K": 1e+21, "900 K": 1e+21}, "seebeck_coefficient_at_that_power_factor_microvolt_per_K": {"300 K": 194, "600 K": 200, "900 K": 226}, "gap_of_these_bands_eV": 6.91}, "structure": {"cell": {"a": 15.105, "b": 15.254, "c": 8.956}, "sites": [["Ba", "16b", 0.0766, 0.116, 0], ["Te", "16b", 0.1061, 0.1433, 0.5613], ["F", "16b", 0.0053, 0.1584, 0.7067], ["F", "16b", 0.0186, 0.3932, 0.7512], ["F", "16b", 0.0848, 0.2657, 0.4949], ["F", "16b", 0.0831, 0.4482, 0.4594], ["F", "16b", 0.0901, 0.4572, 0.9697], ["F", "16b", 0.1096, 0.2992, 0.9553]], "relaxed_in": "r²SCAN", "starting_structure": "a measured one from the Crystallography Open Database"}, "ground_state": {"method": "r²SCAN", "program": "dft", "energy_above_hull_meV_per_atom": 0, "magnetic_order": "none"}, "notes_on_the_results": {"notes": ["The holes are so heavy that they may hop rather than move in bands, which the calculation assumes.", "HSE06's levels were calculated at every k-point. A rough fit to them, from r²SCAN's bands, served only to choose the first of those k-points.", "The bands have a gap of 6.91 eV, against a gap of 5.83 eV in r²SCAN with spin–orbit coupling.", "Within 0.3 eV of their top, the valence bands have maxima at the zone-boundary point k = (0, 1, 0) (one valley, shared by 2 bands), at the zone-boundary point k = (0, 1, 0) (one valley, in one spin–orbit branch, 0.14 eV lower), at a point near k = (0, 0, 0.63) (2 valleys, in one spin–orbit branch, 0.14 eV lower), at the zone-boundary point k = (0, 1, 0) (one valley, 0.16 eV lower) and further off at other points. Here k is in the reciprocal axes of the conventional cell. Valleys with a barrier of under 15 meV between them count as one. Where the coupling parts the spins, a valley that is named for a point may lie beside it. Where two bands cross, the interpolation can make the crossing look like a valley.", "The sums count the calculated bands' states within 1.2 eV of the band edges, with BoltzTraP2's limit on the Fermi function's argument (fd._FD_XMAX) set to 60. For the second set, our script finds the mean squared velocity at each energy in bins of 0.005 meV, on up to eight randomly shifted k-meshes.", "BoltzTraP2 interpolated the bands from 33 k-points that symmetry leaves distinct, and misses further points near the edges by about 2 meV. As a check, the sums were repeated with those further points in the interpolation, with other random shifts. That changes the given tables of Seebeck coefficients and conductivities by 3% or less, with a coefficient's size taken as at least 86 μV/K and at most 500.", "The highest power factor is sought among the dopings of 10¹⁷ to 10²¹ per cm³ that give the coefficient the carriers' own sign, and leave the Fermi level within 0.5 eV of the gap. At 600 and 900 K it is still rising at one of those limits.", "The remaining notes are on the crystal's structure and ground state.", "The ground state's band edges weren't searched for again with spin–orbit coupling, so its gap with that may be too wide."]}, "run_times": {"this_property": ["r²SCAN+SOC single point with band energies, 4 runs (32 atoms, 3×3×3 k-mesh): from 21 s (bands at 5 k-points) to 99 s (bands at 41 k-points) on 16 vCPUs (AMD EPYC), summing to 4.1 min.", "Gaussian-process model of a hybrid's correction to the bands, 5 runs: 1 to 3 s each on 4 vCPUs (Intel Xeon), summing to 10 s.", "HSE06+SOC single point with band energies, 8 runs (32 atoms, 2×2×2 k-mesh, bands at 6 k-points, light settings): 2.1 to 2.7 min each on 32 vCPUs (AMD EPYC), summing to 19 min.", "HSE06+SOC single point with band energies, 3 runs (32 atoms, 2×2×2 k-mesh, light settings): from 13 min to 26 min (both of those: bands at 24 k-points) on 32 vCPUs (Intel Xeon), summing to 55 min.", "BoltzTraP2, band interpolation and Boltzmann transport, 2 runs (32 atoms, 48 bands): 49 s (57 irreducible k-points) and 52 s (33 irreducible k-points) on 4 vCPUs (AMD EPYC).", "BoltzTraP2, band interpolation and search for valleys (32 atoms, 48 bands, 33 irreducible k-points): 3 s on 4 vCPUs (AMD EPYC).", "Together these used 41 vCPU-hours."]}}